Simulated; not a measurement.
{"formula": "SrRhZnSi2", "space_group": "I-4m2", "property": "Bader charges", "method": {"name": "r²SCAN, with Bader's analysis of the density", "program": "our DFT code", "known_error": "In our tests on over 100 crystals, our DFT code's and VASP's mean charges of an element differed by 0.01 e in the median, and by about 0.3 e at most, in perchlorates, where our DFT code's match a calculation with all the electrons."}, "notes": ["A Bader charge is not an oxidation state: in a salt it's usually smaller, and in an alloy it also counts how the atoms share the space.", "Our own script averages the atoms' charges, and gives any maximum of the density on a bond between two like atoms of a non-metal or metalloid to those atoms.", "Electrons between the atoms, as in an electride, count as an atom's unless the density has a maximum there."], "values": {"mean_charges_e": {"Sr": 1.36, "Rh": -0.94, "Zn": 0.12, "Si": -0.26}, "mean_basin_volumes_Å3": {"Sr": 17.1, "Rh": 21.2, "Zn": 14.5, "Si": 18.7}}, "structure": {"cell": {"a": 4.193, "c": 10.265}, "sites": [["Sr", "2a", 0, 0, 0], ["Rh", "2c", 0, 0.5, 0.25], ["Zn", "2d", 0, 0.5, 0.75], ["Si", "4e", 0, 0, 0.3768]], "relaxed_in": "r²SCAN", "starting_structure": "a calculated one from the Open Quantum Materials Database"}, "ground_state": {"method": "r²SCAN", "program": "our DFT code", "energy_above_hull_meV_per_atom": 97, "magnetic_order": "none"}, "run_times": {"this_property": ["Our DFT code, r²SCAN single point with Bader charges (5 atoms, 972 k-points): 31 s on 4 vCPUs (Intel Xeon)."]}}